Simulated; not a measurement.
{"formula": "Y6GeC2Se3", "space_group": "C2/m", "property": "optical response and colour of a metal", "method": {"name": "r²SCAN", "program": "dft", "known_error": "In our tests on 21 metals, its reflectance near 633 nm missed the measured one by 4 percentage points in the median, but by 19 to 28 in copper, TiN and AuAl₂, and in an earlier test by 38 in VN."}, "notes": ["The spectrum is that of independent particles, without local fields or spin–orbit coupling. The free electrons' damping isn't calculated, but taken as 0.1 eV. The transitions between bands are smeared by 0.1 eV, and their lifetimes, which would smooth peaks and dips, are left out.", "A reflectance is a flat surface's at normal incidence, and the colour is that of its mirror reflection in daylight. They and ε are means over polarisations. The film is free-standing and has that mean ε, and the sunlight is AM1.5G. The sphere is far smaller than the wavelength, and a value for a range is a mean over photon energy. The dip is the lowest clear local minimum from 390 to 750 nm, and its place is only rough.", "The lowest plasmon is taken as the first energy at which ε₁ rises through zero with an ε₂ under 2, or under 5 if that zero is sharp. The strongest peak of energy loss can lie far higher. Over 8 eV ε₁ often grazes zero, so the plasmon can be many eV wide, and another zero could have counted. Its energy hasn't been tested against measurement."], "structure": {"cell": {"a": 17.401, "b": 3.862, "c": 8.08, "beta": 105.11}, "sites": [["Y", "4i", 0.1684, 0, 0.1221], ["Y", "4i", 0.1792, 0, 0.5586], ["Y", "4i", 0.4827, 0, 0.7438], ["Ge", "2a", 0, 0, 0], ["C", "4i", 0.3285, 0, 0.6581], ["Se", "2c", 0, 0, 0.5], ["Se", "4i", 0.3363, 0, 0.1692]], "relaxed_in": "r²SCAN", "starting_structure": "a calculated one from the Alexandria database"}, "values": {"unscreened_plasma_energy_of_free_electrons_eV": 1.56, "least_unscreened_plasma_energy_over_polarisations_eV": 1.35, "polarisation_of_plasmon_and_onset": "in the direction in which the crystal conducts best", "lowest_plasmon_eV": 16.16, "interband_onset_eV": null, "reflectance_percent": {"450 nm": 28, "550 nm": 33, "633 nm": 34, "650 nm": 34}, "permittivity_at_633_nm": {"ε1": 7.5, "ε2": 8.6}, "dip_in_reflectance": {"wavelength_nm": 450, "reflectance_percent": 28}, "interband_ε2": {"0.5 eV": 9.0, "0.75 eV": 7.4, "1 eV": 8.1, "1.25 eV": 8.1, "1.5 eV": 8.3, "2 eV": 8.5, "3 eV": 6.2, "5 eV": 7.3}, "colour_CIELAB": {"L*": 64, "a*": 0, "b*": 7, "C*": 7}, "sunlight_absorbed_by_an_opaque_piece_percent": 66, "daylight_through_a_10_nm_film_percent": 46, "width_of_hyperbolic_range_eV": 0.0, "absorption_of_a_small_sphere_in_water_um2_per_um3": {"400 to 700 nm": 13, "700 to 1350 nm": 5.1}, "mean_interband_ε2_from_800_to_2500_nm": 8.1}, "ground_state": {"method": "r²SCAN", "program": "dft", "energy_above_hull_meV_per_atom": 51, "magnetic_order": "none"}, "notes_on_the_results": {"notes": ["The free electrons' plasma energy is 1.56 eV (1.8 along b, 1.5 nearly perpendicular to the ab plane and 1.3 at 6° from a). The plasmon is given for light polarised in the direction in which the crystal conducts best. That polarisation's ε₁ first rises through zero at 0.31 eV, but with an ε₂ of 18 that is too damped to count as a plasmon. The lowest zero that is sharp, or has little loss, is the plasmon at 16.16 eV.", "Up to 8 eV, the mean ε₂ of the transitions between bands has local peaks of 9.3 at 0.6 eV, 8.7 at 1.8 eV, 8.0 at 4.2 eV and 8.6 at 5.7 eV. For light polarised in the direction in which the crystal conducts best, the ε₂ of the transitions between bands is already over 1 at 0.3 eV, the lowest energy that is looked at, so no onset is given. A clear window, in which it stays under 1 just above the plasmon, is looked for only where the plasmon lies under 5 eV.", "At 633 nm, depending on the polarisation, the reflectance runs from 33 to 36%, a contrast of 3 points.", "The absorption of a small sphere of it in water has no strong, clear peak between 0.5 and 5 eV, but rises to 36 μm² per μm³ by 5 eV. The sphere's plasmon needs ε₁ near −3.5 and a small ε₂.", "From 6.54 eV to 7.12 eV, ε₁ is negative for one polarisation and positive for another. But to count as hyperbolic it has to be larger in size than ε₂ in both, and no such range is 0.05 eV wide. Within that stretch it comes nearest at 6.76 eV, where ε is −0.66 + 7.9i at 50° from c and 0.70 + 8.2i at 35° from a."]}, "run_times": {"this_property": ["r²SCAN single point with independent-particle optics (12 atoms, 270 k-points, 174 bands, k·p interpolation between the k-points): 62 s on 16 vCPUs (AMD EPYC)."]}}